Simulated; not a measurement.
{"subject": "Diffusion of one Cr adatom on W(110)", "series": ["Adatoms on W(110), in which the adatom changes", "Cr adatoms on metals' bcc (110) faces, in which the substrate's metal changes"], "substrate": "The cell has W₆₄ and one adatom, in 10.95 × 10.95 Å at 109°, and is 22.2 Å high. It was cut from the bcc crystal (a = 3.162 Å in r²SCAN+rVV10), with close-packed rows along x, and its lowest 32 atoms are held. The clean slab was relaxed in each semilocal method, also from one random shake, which found nothing lower by over 0.02 eV. No other reconstruction was tried, whatever the real face does.", "method": {"r²SCAN+rVV10": "Plane-wave PAW in the DFT code, with a cutoff of 510 eV (the middle of a smooth one), 3 × 3 k-points centred on Γ, Gaussian smearing of 0.15 eV extrapolated to zero, and a dipole correction. Spin is collinear, with a free moment. Each site and saddle is converged to 0.03 eV/Å on DFT's own forces, and each saddle's DFT curvature along its path is negative or nearly zero, unless a doubt says otherwise. Forces had an SCF tolerance of 1e-6 eV an atom, which is looser than the default. Each energy had the default, and the program's search for lower electronic states.", "PBEsol": "Converged in the same way at its own lattice constant (-0.2%), with a cutoff of 420 eV. Its points began at r²SCAN+rVV10's, and it had no search of its own for other sites or paths.", "RPBE": "Converged in the same way at its own lattice constant (+1.1%), with a cutoff of 420 eV. Its points began at r²SCAN+rVV10's, and it had no search of its own for other sites or paths.", "search": "The learned potential PET-OMat-S v1.0.0, corrected to this case's 17 r²SCAN+rVV10 points, proposed the structures. From 6 unlike places it found 1 site and traced 2 paths between sites, and 2 exchanges with one surface atom, of which DFT followed the lowest if it came within about 0.6 eV of the hops. Every energy here is DFT's, but which sites a saddle joins, and the stability of each point in other directions, rest on that corrected potential. An exchange that DFT didn't follow can still end far below the adatom's lowest site.", "left_out": "The energies have no zero-point or thermal part, and no spin–orbit coupling. The cell is neutral, and the surface has no defects but those named."}, "known_errors": ["Against 87 measured barriers on flat faces, mostly of metals, r²SCAN+rVV10's median error is 26% (0.08 eV), more often too high than too low, which misses our mark of 20%. Between cases that share an adatom or a substrate and differ by over 0.1 eV, it has the right order in 169 of 186 pairs, with a mean error of 47% of the mean difference. The measurements have errors too, and those of different laboratories sometimes differ severalfold. On the 67 that all three have, the median errors are 25% in r²SCAN+rVV10, 26% in PBEsol and 19% in RPBE.", "Against 26 measured adsorption energies of metal atoms, nearly all on metals, r²SCAN+rVV10's median error is 26% (0.53 eV; always guessing the measured median gives 15%), and it binds too strongly in 21. That misses our mark of 10%.", "A harder search from other starts, begun on another potential, was made for 24 random cases of this sort. It changed none of 31 barriers by over 0.03 eV, and 2 more had a value in only one of the searches. Rearranged structures are only met by chance, and it met one over 0.1 eV below the usual search's lowest in 1 of those cases. In one its lowest site was 1.6 eV (20%) higher.", "In 15 random cases on flat metals, two more layers with a finer k-mesh and more vacuum changed barriers by a mean of 0.01 eV (2% of their mean size) and at most 0.03 eV, and adsorption energies by a mean of 0.04 eV (1% or less of their mean size) and at most 0.14 eV. In 1 case the larger cell gave no barrier. In one more the two cells' lowest sites were unlike structures, 2.8 eV apart.", "In 11 random cases on flat metals, a wider cell changed barriers by a mean of 0.01 eV (3% of their mean size) and at most 0.07 eV, and adsorption energies by a mean of 0.04 eV (1% of their mean size) and at most 0.11 eV. In one more the two cells' lowest sites were unlike structures, 1.1 eV apart."], "meanings": "An adsorption energy is from the clean slab and the free atom, and is negative where the atom binds. A barrier for hopping is the highest saddle on the lowest route that was found from the adatom's lowest site to a copy of it, less that site's energy. A structure counts as rearranged, and not as a site, if an atom of the slab has left its place, or if the adatom lies over 2 Å below where it would touch the slab from above (by covalent radii).", "energies_eV": {"barrier for hopping, in the easiest direction": {"r²SCAN+rVV10": 0.397, "PBEsol": 0.524, "RPBE": 0.43}, "adsorption energy": {"r²SCAN+rVV10": -3.328, "PBEsol": -3.758, "RPBE": -2.99}}, "agreement_between_methods": ["The barrier for hopping spans 0.127 eV among these 3 methods, or 28% of their mean size.", "The adsorption energy spans 0.768 eV among these 3 methods, or 23% of their mean size.", "They agree on the sign of each energy that more than one of them gives."], "rates_per_second": {"about": "At 25, 100, 250 and 400 °C, for crossing one copy of that saddle from the site that its barrier counts from, by transition-state theory with no tunnelling or recrossing. Every method takes r²SCAN+rVV10's prefactors, which treat the adatom alone, on a held slab, as a quantum harmonic oscillator. The prefactors haven't been checked against measurements, and an error of 0.1 eV in a barrier changes a rate 49-fold at 25 °C and 5.6-fold at 400 °C.", "hopping, in the easiest direction": {"prefactor": "2.8e12, 2.8e12, 2.7e12, 2.7e12 (from vibrations of 2.1, 3.5 and 5.5 THz at the site, and 2.9 and 5.3 THz across the saddle)", "r²SCAN+rVV10": "5.4e5, 1.2e7, 4.1e8, 2.9e9", "PBEsol": "3.8e3, 2.3e5, 2.5e7, 3.3e8", "RPBE": "1.5e5, 4.3e6, 2.0e8, 1.7e9", "fastest_over_slowest": "1.4e2, 52, 17, 8.9"}}, "routes_in_r²SCAN+rVV10": {"barrier for hopping, in the easiest direction": "Routes of this height span the whole plane. On the corrected potential one of them has 1 move, of 2.7 Å, and advances by (2.7, 0.0) Å."}, "sites_and_saddles_in_r²SCAN+rVV10": {"lowest site": {"place": "a long bridge (the lattice's own site)", "nearest_neighbours_A": "2 W at 2.60, 2 W at 2.97", "height_over_the_clean_slab's_outermost_atom_A": 2.03, "most_displaced_atom_of_the_slab": "W, by 0.05 Å", "adatom's_Bader_charge_e": 0.34, "adatom's_Hirshfeld_moment_muB": 3.87, "cell's_moment_muB": 2.93, "change_in_the_work_function_eV": -0.59, "atoms_around_the_adatom_A": "Cr 0.00 0.00 0.00; W 0.94 1.32 -2.04; W -0.94 -1.33 -2.03; W -1.80 1.27 -1.99; W 1.80 -1.28 -1.99; W 0.00 0.00 -4.20"}, "saddle of the hop": {"energy_over_the_lowest_site_eV": 0.397, "place": "a short bridge", "nearest_neighbours_A": "2 W at 2.61", "height_over_the_clean_slab's_outermost_atom_A": 2.18, "most_displaced_atom_of_the_slab": "W, by 0.05 Å", "adatom's_Bader_charge_e": 0.37, "adatom's_Hirshfeld_moment_muB": 4.22, "cell's_moment_muB": 3.48, "change_in_the_work_function_eV": -0.63, "adatom's_rough_share_of_the_motion_along_the_path": 0.98, "atoms_around_the_adatom_A": "Cr 0.00 0.00 0.00; W -0.46 1.33 -2.20; W 0.46 -1.33 -2.20; W -2.27 -1.28 -2.15; W 2.27 1.28 -2.15; W -3.18 1.30 -2.16; W 3.18 -1.30 -2.16"}}, "clean_surface": {"work_function_eV": {"r²SCAN+rVV10": 4.98, "PBEsol": 4.91, "RPBE": 4.67}, "top_layer's_d_band_centre_from_the_Fermi_level_eV": {"r²SCAN+rVV10": {"W": 0.0}}}, "free_atom": {"moment_muB": {"r²SCAN+rVV10": 6.0, "PBEsol": 6.0, "RPBE": 6.0}}, "notes_on_the_results": {"doubts": ["The methods give the adatom unlike spins at its lowest site, with 3.9 μB in r²SCAN+rVV10, 2.8 μB in PBEsol and 3.4 μB in RPBE."]}, "run_times": ["r²SCAN+rVV10 relaxation of a bulk metal in the DFT code (1 atoms): 9 s on 8 vCPUs (AMD EPYC).", "r²SCAN+rVV10 relaxation of a clean slab (64 atoms): 432 s on 16 vCPUs (AMD EPYC).", "search for sites and paths on the learned potential PET-OMat-S v1.0.0 (65 atoms): 132 s on 8 vCPUs (AMD EPYC).", "r²SCAN+rVV10 single points that steer the search in the DFT code, 3 runs (65 atoms): 112 to 216 s each on 16 vCPUs (AMD EPYC, AMD EPYC 9755).", "search for sites and paths on the learned potential PET-OMat-S v1.0.0, corrected to the DFT points so far, 3 runs (65 atoms): 106 to 256 s each on 8 vCPUs (AMD EPYC).", "r²SCAN+rVV10 points that settle a minimum, and its search for lower states, in the DFT code, 2 runs (65 atoms): 499 to 767 s each on 16 vCPUs (AMD EPYC).", "r²SCAN+rVV10 points that settle a saddle, and its search for lower states, in the DFT code (65 atoms): 2,001 s on 16 vCPUs (AMD EPYC).", "r²SCAN+rVV10 single point of a clean slab, with the search for lower states, in the DFT code (64 atoms): 444 s on 16 vCPUs (AMD EPYC).", "r²SCAN+rVV10 states of a free atom in the DFT code (1 atoms): 31 s on 8 vCPUs (AMD EPYC).", "r²SCAN+rVV10 single points for the adatom's vibrations in the DFT code, 2 runs (65 atoms): 755 to 952 s each on 16 vCPUs (AMD EPYC 9755, Intel Xeon).", "PBEsol relaxation of a bulk metal in the DFT code (1 atoms): 8 s on 8 vCPUs (AMD EPYC).", "PBEsol relaxation of a clean slab, 2 runs (64 atoms): 22 to 196 s each on 16 vCPUs (AMD EPYC).", "PBEsol single point of a clean slab, with the search for lower states, in the DFT code (64 atoms): 198 s on 16 vCPUs (AMD EPYC).", "PBEsol states of a free atom in the DFT code (1 atoms): 10 s on 8 vCPUs (AMD EPYC).", "PBEsol points that settle a minimum, and its search for lower states, in the DFT code (65 atoms): 536 s on 16 vCPUs (AMD EPYC).", "PBEsol points that settle a saddle, and its search for lower states, in the DFT code (65 atoms): 579 s on 16 vCPUs (Intel Xeon).", "RPBE relaxation of a bulk metal in the DFT code (1 atoms): 7 s on 8 vCPUs (AMD EPYC).", "RPBE relaxation of a clean slab, 2 runs (64 atoms): 18 to 209 s each on 16 vCPUs (AMD EPYC).", "RPBE single point of a clean slab, with the search for lower states, in the DFT code (64 atoms): 231 s on 16 vCPUs (AMD EPYC).", "RPBE states of a free atom in the DFT code (1 atoms): 10 s on 8 vCPUs (AMD EPYC).", "RPBE points that settle a minimum, and its search for lower states, in the DFT code (65 atoms): 464 s on 16 vCPUs (AMD EPYC).", "RPBE points that settle a saddle, and its search for lower states, in the DFT code (65 atoms): 426 s on 16 vCPUs (AMD EPYC)."]}